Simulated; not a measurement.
{"step": "MoOCl4* → MoOCl3* + Cl*", "face": "β-Mo₂N(001)", "about": "Part of a network of reactions for the thermal atomic layer deposition of Mo2N on itself. The slab was cut from the crystal at rev-vdW-DF2's lattice (a = 4.244, c = 7.987 Å), and is 10.3 Å thick, with its lowest 67% of atoms held and Mo and N outermost. In rev-vdW-DF2 it had the lowest surface energy of 12 endings with the film's own formula, of 8 low-index faces that aren't polar, each in its smallest cell. In rev-vdW-DF2's tests of this slab with Cl, CO and an adatom, a finer k-mesh than the energies' moved an energy of adsorption by up to 0.03 eV (1.3%), a wider cell (where the site was the same) by 0.01 eV (0.4%), and more held layers by 0.01 eV (0.6%), where the percentages are of those energies' mean size. In rev-vdW-DF2 3.5% of the bulk crystal's phonon modes are imaginary, down to 125i cm⁻¹, so it may distort, though this slab didn't. By that functional's static energies this ending would take up more N wherever the film is stable, so a lone fragment here binds to a face that would probably be partly covered. Vibrations are taken on a rigid slab, so by the reduced mass the stretch of a bond to one of its N, other than H's, can be a quarter or more too low. The film is taken to be this form of the crystal, though it may grow in another, or be amorphous.", "method": "Plane-wave PAW DFT in our DFT code. rev-vdW-DF2 made the structures and vibrations, from starts that learned potentials proposed, and r²SCAN+rVV10, optB88-vdW and RPBE are single points on those structures. optB88-vdW is close kin to rev-vdW-DF2, so their agreement shows little, and RPBE has no dispersion, so it binds large fragments too weakly. A star marks what is adsorbed. Each fragment is alone in its cell on a clean face, where a film that grows is crowded and rough. Energies are electronic, with no zero-point energy unless they say so. The slab is Mo72N36, with its lowest 72 atoms held, in a cell of 1.08 nm² by 27.5 Å, with a dipole correction. Its k-mesh is 2×2 shifted for structures and 3×3 shifted for energies, which are extrapolated from a Gaussian smearing of 0.2 eV. Each energy had a search for lower electronic states. rev-vdW-DF2's also tested for a magnet, and the other methods have spin only where it found one. Wavenumbers are with the slab held still, so by the reduced mass the stretch of a bond to one of its atoms is too low, by up to about half where that atom is much the lighter. Reactants and products are each at their lowest found, and apart, from runs that aren't among those timed here. For a metal complex that any cycle doses, a whole silane, H2, O2, O3 and N2O, that is only among the forms in which it lands from the gas. Free molecules and solids were relaxed in rev-vdW-DF2 too, in cells and meshes of their own, and each method has one cutoff for them and the slab. Atoms count as bonded within 1.22 times the sum of their covalent radii plus 0.1 Å, and hollows of different stacking aren't told apart.", "search": "The learned potential PET-MAD began 18 scans and 40 guesses with the bonds half made, and refined the lowest, which it also tried at 24 other places. Another learned potential climbed from 32 copies of the lowest tops. DFT tried 4 of the lowest paths, and a lower one may exist. Moves between sites and conformers are taken to be faster than the step. One calculator jumped between all these structures, which is the likely cause of any warning on its trajectory's energy.", "known_errors": ["Against 15 barriers of small molecules on Ru, Rh, Ir and NiAl, derived from measurements (three are those of functionals that match molecular beams, one of them RPBE), the mean absolute error was 0.41 eV (46% of the mean size) in rev-vdW-DF2, 0.50 (55%) in r²SCAN+rVV10, 0.35 (39%) in optB88-vdW and 0.16 (18%) in RPBE. On average rev-vdW-DF2 put the 7 from the gas 0.56 eV (77%) too low, the 5 splittings on the surface 0.29 eV (31%) too low and the 3 recombinations 0.28 eV (22%) too high. In rev-vdW-DF2, 29 differences between them of over 0.2 eV (0.87 on average) were 58% off, and 86% had the right sign. So rev-vdW-DF2 missed our pass mark (0.2 eV and 25%, with differences under 50% off and 85% right in sign). RPBE met it. Trends between faces are barely tested. No measured case had a halogen, a precursor or a large ligand, or was on Mo or a silicide.", "In all 26 whole reactions that were checked against tabulated enthalpies (of metal halides, carbonyls and RuO₄), all four methods put the way from the gaseous precursor to the film too far uphill, by a mean 1.6 to 1.9 eV a molecule (47% to 57% of the mean size). Their spread doesn't show this error, and how it's shared among the steps is unknown.", "A random 162 steps were searched again on PET-MAD alone, about three times as hard and from another seed. In rev-vdW-DF2 its top was over 0.1 eV lower (about 14% of a typical barrier) in 24, and that much higher in 11. Only 10 of the lower ones were converged saddles that lead to the products, and those were at most 0.5 eV lower.", "As a test of the program alone, VASP made r²SCAN+rVV10 single points on the same structures for 1099 steps of smaller fragments without spin. Its barriers differed from our DFT code's by a mean 0.004 eV (0.6% of their mean size), and by at most 0.03."], "outcome": "The top is a saddle that was converged on DFT's forces, with a negative curvature along its mode. DFT relaxations from its two sides gave the structures before and after it. Those could stop at 0.05 eV/Å, so either may be a shelf and no true minimum.", "top_above_the_reactants_eV": {"rev-vdW-DF2": 0.13, "r²SCAN+rVV10": 0.13, "optB88-vdW": 0.11, "RPBE": 0.1, "range": "0.03 eV, 26% of their mean size (0.02 eV without RPBE)"}, "top_above_the_free_molecule_eV": {"rev-vdW-DF2": -6.16, "r²SCAN+rVV10": -6.86, "optB88-vdW": -6.2, "RPBE": -4.24, "range": "2.62 eV, 45% of their mean size (0.70 eV without RPBE)", "signs": "agree"}, "reaction_energy_eV": {"rev-vdW-DF2": -0.97, "r²SCAN+rVV10": -1.0, "optB88-vdW": -0.96, "RPBE": -0.76, "range": "0.24 eV, 26% of their mean size (0.04 eV without RPBE)", "signs": "agree"}, "rates": {"about": "By transition-state theory, at kT/h over the highest in free energy of the top and the two sides, with no tunnelling, diffusion or count of equivalent paths. Where two fragments meet, a constant is per site, and is to be multiplied by both coverages. The adsorbate's atoms vibrate harmonically on a rigid slab, with imaginary modes and those under 50 cm⁻¹ raised to that, which understates the entropy of what is loosely bound.", "°C": [200, 300, 400], "forward": {"rev-vdW-DF2_zero_point_change_to_the_top_eV": -0.01, "rev-vdW-DF2_prefactor_over_the_top_at_300_°C_per_s": "6.9e+12", "log10_rate_constant_per_s": {"rev-vdW-DF2": [11.6, 11.8, 12.0], "r²SCAN+rVV10": [11.6, 11.8, 12.0], "optB88-vdW": [11.8, 12.0, 12.1], "RPBE": [11.9, 12.1, 12.2], "range": [0.3, 0.3, 0.2], "range_without_RPBE": [0.2, 0.2, 0.1]}}, "backward": {"rev-vdW-DF2_zero_point_change_to_the_top_eV": 0.0, "rev-vdW-DF2_prefactor_over_the_top_at_300_°C_per_s": "5.0e+12", "log10_rate_constant_per_s": {"rev-vdW-DF2": [1.0, 3.1, 4.5], "r²SCAN+rVV10": [0.6, 2.8, 4.2], "optB88-vdW": [1.3, 3.3, 4.7], "RPBE": [3.5, 5.1, 6.3], "range": [2.9, 2.3, 2.1], "range_without_RPBE": [0.7, 0.5, 0.5]}}, "from_the_gas": {"about": "Of an ideal gas that is trapped at every collision, and then either leaves or takes this step, on 15 sites a nm².", "collisions_per_site_and_s_at_10_Pa": [5100.0, 4600.0, 4300.0], "log10_chance_per_collision": {"rev-vdW-DF2": [0.0, 0.0, 0.0], "r²SCAN+rVV10": [0.0, 0.0, 0.0], "optB88-vdW": [0.0, 0.0, 0.0], "RPBE": [0.0, 0.0, 0.0], "range": [0.0, 0.0, 0.0], "range_without_RPBE": [0.0, 0.0, 0.0]}}}, "in_rev-vdW-DF2": {"apart": {"MoOCl4*": "Mo to 4 Mo; Cl to 1 Mo (×3); O to 1 Mo", "MoOCl3*": "Mo to 4 Mo; Cl to 1 Mo (×3); O to 1 Mo", "Cl*": "Cl to 2 Mo"}, "along_the_path": {"before": {"eV_against_the_top_on_the_structures_mesh": -0.13, "parting_Mo1–Cl5_Å": 2.59, "bonded": "Mo to 4 Mo; Cl to 1 Mo (×3); O to 1 Mo"}, "top": {"eV_against_the_top_on_the_structures_mesh": 0.0, "parting_Mo1–Cl5_Å": 3.17, "bonded": "Mo to 4 Mo; Cl to 1 Mo (×3); O to 1 Mo"}, "after": {"eV_against_the_top_on_the_structures_mesh": -0.28, "parting_Mo1–Cl5_Å": 4.03, "bonded": "Mo to 4 Mo; Cl to 1 Mo (×2); Cl to 2 Mo; O to 1 Mo"}}, "at_the_top": {"bonds_to_the_slab_Å": {"Mo1–Mo(s)": [2.93, 2.94, 2.94, 3.1], "Cl2–Mo(s)": [2.43], "Cl3–Mo(s)": [2.43], "Cl5–Mo(s)": [2.42], "O6–Mo(s)": [2.04]}, "own_bonds_Å": {"Mo1–Cl2": 2.43, "Mo1–Cl3": 2.44, "Mo1–Cl4": 2.35, "Mo1–O6": 1.78}, "bader_charge_e": -1.53, "bader_charges_e": {"Mo1": 1.46, "Cl2": -0.52, "Cl3": -0.52, "Cl4": -0.5, "Cl5": -0.58, "O6": -0.87}, "work_function_eV": {"clean": 4.15, "with_it": 5.37}, "d_band_centre_of_the_bonded_atoms_when_clean_eV": -0.3, "largest_move_of_a_slab_atom_Å": 0.15, "wavenumbers_cm-1": "75i 60 72 78 100 111 131 151 153 230 248 263 285 288 305 346 427 721", "structure_Å": "Mo1 0.00 0.00 1.90; Cl2 -1.85 1.56 2.20; Cl3 1.56 -1.85 2.19; Cl4 -0.32 -0.33 4.20; Cl5 -2.18 -2.30 1.95; O6 1.25 1.26 1.76; Mo(s) -1.57 -1.56 -0.27; Mo(s) 1.39 1.40 -0.27; Mo(s) -1.54 1.36 -0.20; Mo(s) 1.37 -1.51 -0.21"}}, "doubts": ["Some of these results are doubtful; see the notes after them."], "notes_on_the_results": {"doubts": ["On PET-MAD the molecule broke as it landed in 95 of 112 tries, so it probably also has a faster way to split than this one."]}, "run_times": ["a search for a fragment's poses with the learned potential PET-MAD (114 atoms): 1,394 s on 16 vCPUs (AMD EPYC).", "a search for a step's saddles with the learned potential PET-MAD (114 atoms): 2,422 s on 16 vCPUs (Intel Xeon).", "rev-vdW-DF2 search for a saddle and its ends in our DFT code, with the learned potential PET-MAD choosing the steps, 2 runs (114 atoms): 623 to 1,574 s each on 16 vCPUs (AMD EPYC, Intel Xeon).", "rev-vdW-DF2 relaxation of a slab in our DFT code (108 atoms): 56 s on 16 vCPUs (AMD EPYC).", "rev-vdW-DF2 single point on a slab in our DFT code, with a search for lower electronic states, 3 runs (108 to 114 atoms): 31 to 1,487 s each on 16 vCPUs (AMD EPYC, Intel Xeon).", "r²SCAN+rVV10 single point on a slab in our DFT code, with a search for lower electronic states, 2 runs (108 to 114 atoms): 227 to 347 s each on 16 vCPUs (AMD EPYC).", "optB88-vdW single point on a slab in our DFT code, with a search for lower electronic states, 2 runs (108 to 114 atoms): 95 to 211 s each on 16 vCPUs (Intel Xeon).", "RPBE single point on a slab in our DFT code, with a search for lower electronic states, 2 runs (108 to 114 atoms): 91 to 122 s each on 16 vCPUs (AMD EPYC, Intel Xeon).", "searches for saddles and their ends with a learned potential, and not DFT (114 atoms): 43 s on one shared H100.", "rev-vdW-DF2 force constants of an adsorbate by finite differences in our DFT code (114 atoms): 649 s on 16 vCPUs (AMD EPYC)."]}